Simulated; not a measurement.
{"formula": "KAlSiO4", "space_group": "P31c", "property": "second-order optical susceptibility", "method": {"name": "r²SCAN perturbation theory to third order, for the electrons at low frequency with the ions held", "program": "The DFT code, with our own scripts for the figures over directions", "known_error": "In our tests on 17 crystals with gaps over 1.5 eV in r²SCAN, a main entry was typically 15% from the one measured with infrared light and at worst 3 times it, in NaNO₂, and small entries were far rougher."}, "notes": ["The response has local fields but no excitons, and keeps r²SCAN's own gap, which is about 5.2 eV on its k-mesh, though a mesh can miss the band edges.", "d is half of χ⁽²⁾, in Voigt's notation with x along a and z along c. Symmetry, and Kleinman's at low frequency, gives the entries that aren't listed, and all change sign in the inverted crystal.", "A powder's d is Kurtz and Perry's root mean square over orientations, which ignores phase matching. The largest d is a size, without its sign.", "Miller's ratio is the powder's d over the cube of the mean linear susceptibility.", "The remaining notes are on the crystal's structure and ground state.", "The gap in r²SCAN is typically 20 to 30% too narrow, by our tests."], "caution": "Some of these results are doubtful; see the notes after them.", "values": {"powder_d_pm_per_V": 0.35, "largest_d_with_pump_and_harmonic_polarised_alike_pm_per_V": 0.52, "light_polarised_for_that_d": "at θ = 72° from z and φ = 60° from x", "d_pm_per_V": {"d11": 0.4, "d33": 0.34, "d31": -0.22}, "refractive_indices_for_light_polarised": {"across c": 1.537, "along c": 1.534}, "miller_ratio_pm_per_V": 0.141}, "measured": ["Measured on KAlSiO4 (kaliophilite): refractive index 1.537 (single crystal, at 589 nm, in the basal plane, 298 K).", "Measured on KAlSiO4 (kalsilite, P63): refractive index 1.533 (at 589 nm, along c, natural crystal, about 95% K end-member).", "Measured on KAlSiO4 (kaliophilite): refractive index 1.532 (at 589 nm, in the basal plane, pure end member).", "Measured on KAlSiO4 (kaliophilite): refractive index 1.527 (at 589 nm, along c, pure end member).", "Measured on KAlSiO4 (P63): refractive index 1.542 (at 589 nm, in the basal plane).", "Measured on KAlSiO4 (kalsilite, P63): refractive index 1.537 (at 589 nm, along c, natural mineral, 2.1% Na2O, 1.6% Fe2O3)."], "structure": {"cell": {"a": 5.147, "c": 8.774}, "sites": [["K", "2a", 0, 0, 0], ["Al", "2b", "1/3", "2/3", 0.1929], ["Si", "2b", "1/3", "2/3", 0.8107], ["O", "2b", "1/3", "2/3", 0.9951], ["O", "6c", 0.0149, 0.3909, 0.7526]], "relaxed_in": "r²SCAN", "starting_structure": "a measured one from the Crystallography Open Database"}, "ground_state": {"method": "r²SCAN", "program": "dft", "energy_above_hull_meV_per_atom": 0, "magnetic_order": "none"}, "notes_on_the_results": {"notes": ["A polar vibration, at 18 cm⁻¹, is too near zero to tell whether the crystal would distort."]}, "run_times": {"this_property": ["r²SCAN DFPT Raman tensors and χ⁽²⁾ with their ground state (14 atoms, 18 k-points, 75-point k-mesh for the density and further k-points of its own for the field's response): 21 s on 16 vCPUs (AMD EPYC)."]}}